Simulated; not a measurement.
{"formula": "MgCoTi(PO4)3", "space_group": "R3c", "property": "band gap", "method": {"name": "HSE06, without phonons or spin–orbit coupling", "program": "dft", "known_error": "In our tests on 44 magnetic insulators of 3d metals, HSE06 missed the measured gap, mostly an edge of absorption, by 0.7 eV on average, and was usually too wide."}, "notes": ["Excitations within a partly filled d shell can absorb light far below this gap.", "Coordinates of k are in the reciprocal axes of the conventional cell.", "The remaining notes are on the crystal's structure and ground state.", "r²SCAN+U can choose the wrong magnetic order, or give one to a crystal that really has none."], "values": {"band_gap_eV": 3.04, "gap_type": "direct", "valence_top_at": "Γ", "conduction_bottom_at": "Γ", "least_direct_gap_eV": 3.04, "sizes_of_the_largest_moments_within_atomic_spheres_μB": {"Co": 3.13}}, "structure": {"cell": {"a": 8.545, "c": 20.336}, "sites": [["Mg", "6a", 0, 0, -0.0002], ["Co", "6a", 0, 0, 0.1407], ["Ti", "6a", 0, 0, 0.3527], ["P", "18b", -0.0009, 0.2947, 0.2453], ["O", "18b", 0.0037, 0.191, 0.3068], ["O", "18b", 0.0191, 0.1822, 0.922], ["O", "18b", 0.1426, 0.4636, 0.8504], ["O", "18b", 0.1661, 0.4826, 0.2384]], "relaxed_in": "r²SCAN+U (U = 2.3 eV on Co and 1.4 eV on Ti)", "starting_structure": "a calculated one from the Materials Project"}, "ground_state": {"method": "r²SCAN+U", "program": "dft", "energy_above_hull_meV_per_atom": 25, "band_gap_eV": 1.68, "magnetic_order": "antiferromagnetic", "kind_of_order_is_decided_in_this_method": false}, "notes_on_the_results": {"notes": ["The conduction bands are as low at the zone-boundary point k = (0.5, 0, 0.5), to within 0.01 eV."]}, "run_times": {"this_property": ["HSE06 single point with band energies (36 atoms, 16 k-points, bands at 3 k-points, spin-polarised): 2.8 min on 16 vCPUs (Intel Xeon 6975P-C)."]}}